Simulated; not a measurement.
{"formula": "Cd3SiO5", "space_group": "P4/nmm", "property": "point defect", "of": {"defect": "interstitial H"}, "method": {"name": "DD-RSH-CAM supercell at one k-point, with the atoms held where r²SCAN left them after a search in PBEsol, and corrected for its size", "program": "VASP 6.6.1, with our DFT code for the band gap and the permittivities, and pydefect 0.10.1 for the correction", "known_error": "Hydrogen's levels were 0.13 eV from measured ones on average in eight semiconductors."}, "notes": ["Charges from +1 to −1 were calculated, in a supercell of 72 atoms whose images lie 10.0 Å apart. There, at one mean-value k-point, away from Γ, VASP relaxed twelve defect structures with PBEsol, and then, with r²SCAN, the best at each charge that the defect held. A relaxation stops, often at its first step in the second functional, once it is predicted to gain under 4 meV more in the first or 8 meV in the second, and that gain is counted. One that runs out of steps may have up to 50 meV left. The size correction (after Kumagai and Oba) uses a static permittivity of 9.4 to 19.2 by axis.", "Only its likeliest places were calculated, so a lower one may have been missed. Only the nearest neighbours are listed, so longer bonds may be left out.", "The remaining notes are on the crystal's structure and ground state.", "The gap of an oxide of Zn, Cd, In or tetravalent Sn in r²SCAN is often half the real one."], "caution": "Some of these results are doubtful; see the notes after them.", "values": {"host_band_gap_eV": 3.73, "stable_charges": [1, 0], "transition_levels": [{"charges": "+1/0", "above_valence_band_eV": 3.71, "below_conduction_band_eV": 0.02, "kind": "shallow donor"}]}, "structure": {"origin_choice": 2, "cell": {"a": 6.827, "c": 4.997}, "sites": [["Cd", "2c", 0.25, 0.25, 0.4647], ["Cd", "4d", 0, 0, 0], ["Si", "2b", 0.75, 0.25, 0.5], ["O", "2c", 0.25, 0.25, 0.8938], ["O", "8i", 0.25, 0.5607, 0.3008]], "relaxed_in": "r²SCAN", "starting_structure": "a calculated one from the Materials Project"}, "ground_state": {"method": "r²SCAN", "program": "our DFT code", "energy_above_hull_meV_per_atom": 1, "magnetic_order": "none"}, "notes_on_the_results": {"notes": ["VASP then ran DD-RSH-CAM on three of the defect's structures and on the perfect cell, with the atoms held. Those are the states that were stable in r²SCAN or might become so, and the hybrid hasn't tested any other charge. The valence-band top is the perfect cell's highest level, moved by r²SCAN's step from its k-point to the true top, and the gap of 3.7 eV is DD-RSH-CAM's by our DFT code. DD-RSH-CAM's share of exact exchange falls from 100% at short range to 25% at long range, which is the inverse of the crystal's electronic permittivity, and is half way between at 0.3 Å.", "As the Fermi level rises through the gap, the defect's charge goes from +1 to 0. (+1/0) is shallow: no deeper state of its electron was found, and a hydrogen-like model with a calculated band mass of 0.28 free-electron masses binds it by roughly 0.017 eV. No negative state was found to be stable in the gap.", "Counting from the valence-band top, the study from r²SCAN's energies, in HSE06's gap of 2.5 eV, has (+1/0) shallow, about 0.017 eV from the conduction-band bottom by a hydrogen-like model.", "At a charge of +1, it has 1 O at 0.97 Å.", "In DD-RSH-CAM some of the charge is in a band at a charge of 0, so that state is left out.", "These further numbers aren't settled. A state at a charge of 0 isn't counted, since some of the charge is in a band. If it is counted, then by DD-RSH-CAM's own states, at +1, 0 and −1, (+1/0) lies 0.11 eV inside the conduction band. The energy of so spread an electron depends on the cell. At its one k-point, the perfect crystal's lowest empty level lies 0.75 eV above the conduction-band bottom, and the electron gains up to 0.45 eV by exchange with itself.", "A shallow level's depth isn't the hybrid's own, since the model takes its mass and permittivity from the study in r²SCAN. In our tests on nine oxides of Zn, Cd or main-group metals, DD-RSH-CAM's gap was always wider than the measured one, by 0.7 eV on average. So this gap may be too wide, and levels may lie nearer one edge or both than is given."]}, "run_times": {"this_property": ["Our DFT code, r²SCAN DFPT permittivity and Born charges with their ground state (18 atoms, 72 k-points, further k-points of its own for the field's response): 41 s on 16 vCPUs (AMD EPYC).", "Our DFT code, RPA@r²SCAN dielectric matrix at one q-point with its ground state (18 atoms, 2 k-points, 972 empty bands, 150 eV screening cutoff): 26 s on 16 vCPUs (Intel Xeon).", "Our DFT code, DD-RSH-CAM single point (18 atoms, 54 k-points): 29 s on 16 vCPUs (AMD EPYC).", "Our DFT code, DD-RSH-CAM's screened stand-in single point with band energies (18 atoms, 54 k-points, bands at 1 k-point): 41 s on 16 vCPUs (AMD EPYC).", "Our DFT code, r²SCAN single point (18 atoms, 48 k-points): 8 s on 4 vCPUs (Intel Xeon 6975P-C).", "Our DFT code, HSE06 single point with band energies (18 atoms, 54 k-points, bands at 1 k-point): 34 s on 16 vCPUs (AMD EPYC).", "Our DFT code, r²SCAN single point with band energies (18 atoms, 108 k-points, bands at 4 k-points): 18 s on 4 vCPUs (AMD EPYC).", "Our DFT code, r²SCAN DFPT Γ-point phonons, permittivity and Born charges with their ground state (18 atoms, 72 k-points, further k-points of its own for the field's response): 83 s on 16 vCPUs (AMD EPYC).", "pydefect, finite-size charge corrections, 14 runs: 1 to 4 s each on 4 vCPUs, summing to 38 s.", "Its runs, timed or not, include those on the perfect crystal, and the semilocal search for the defect's structures."]}}